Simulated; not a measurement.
{"formula": "WMoSe4", "space_group": "P-6m2", "property": "core-level shift in X-ray photoemission", "of": {"line": "Se 3d", "reference": "2H-NbSe₂, in space group 194"}, "method": {"name": "r²SCAN without spin–orbit coupling, with a core electron taken out of one atom in a supercell of 48 atoms, and the valence electrons relaxed (ΔSCF). Our own script subtracts the reference crystal's result", "program": "VASP 6.6.1, with our DFT code and pydefect 0.10.1 for a charged supercell's images", "known_error": "In our tests on 31 lines of mostly covalent crystals with a gap and no oxygen or halogen, it missed the measured shifts by 0.3 eV on average, usually too high, and by about 0.9 in diamond, AlN and ZnS, while in ionic oxides most shifts were about 1 eV too high."}, "notes": ["The hole leaves the supercell charged. The screening part includes a correction of +0.12 eV for its periodic images, with the electrons' permittivity of 6.6 to 15.2 that our DFT code gives in r²SCAN.", "Counted from the valence band's top, as the known error's measurements of such crystals are too, a shift tells as much of that top as of the atom's charge. Counted from the Fermi level, as most spectra are, the line would lie higher by up to that top's real distance from the conduction band. The top is r²SCAN's, whose error differs between kinds of state, so a small shift between two crystals with unlike tops may be the functional's.", "The sites of Se are numbered as the structure lists them, and a value without a site is the mean over its atoms.", "A positive shift is a higher binding energy than the reference's. The initial-state part is from the level's depth in the ground state, and the screening part is positive where the hole is screened less well than in the reference. Satellites, vibrations and surfaces are left out.", "The level's depth is from the crystal's own cell, and the screening part from two runs of the supercell with the same settings, with the hole and without. There the hole's atom is a species of its own, and the others may have softer PAW files.", "The reference was calculated at its measured structure."], "caution": "The crystal's structure or ground state is in some doubt; see the notes after the results.", "values": {"binding_energy_from_the_valence_band_top_eV": 54.1, "binding_energy_shift_eV": 1.0, "initial_state_part_eV": 0.64, "screening_part_eV": 0.37, "binding_energy_from_the_valence_band_top_by_site_eV": {"Se1": 54.12, "Se2": 54.09}, "binding_energy_shift_by_site_eV": {"Se1": 1.02, "Se2": 0.99}, "initial_state_part_by_site_eV": {"Se1": 0.59, "Se2": 0.68}, "screening_part_by_site_eV": {"Se1": 0.43, "Se2": 0.31}, "counted_from": "the valence band's top", "reference_counted_from": "the Fermi level"}, "structure": {"cell": {"a": 3.305, "c": 13.125}, "sites": [["W", "1a", 0, 0, 0], ["Mo", "1d", "1/3", "2/3", 0.5], ["Se", "2h", "1/3", "2/3", 0.1267], ["Se", "2i", "2/3", "1/3", 0.3737]], "relaxed_in": "r²SCAN+rVV10", "starting_structure": "a calculated one from the Open Quantum Materials Database"}, "ground_state": {"method": "r²SCAN+rVV10", "program": "our DFT code", "energy_above_hull_meV_per_atom": 3, "magnetic_order": "none"}, "notes_on_the_results": {"notes": ["The remaining notes are on the crystal's structure and ground state.", "The crystal's relaxation began in space group Amm2 with 6 atoms in the primitive cell, and ended within 0.03 Å of the higher symmetry of space group P-6m2.", "At its size, the gap in r²SCAN+rVV10 is typically 20 to 40% too narrow, by our tests, and can be under half the real one."]}, "run_times": {"this_property": ["Our DFT code, r²SCAN DFPT permittivity and Born charges with their ground state (6 atoms, 256 k-points, further k-points of its own for the field's response): 36 s on 16 vCPUs (AMD EPYC).", "pydefect, image-charge correction: 2 s on 4 vCPUs (Intel Xeon).", "Its runs, timed or not, include those on its reference."]}}